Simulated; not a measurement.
{"formula": "CaAuAl", "space_group": "Pnma", "property": "phonon spectrum", "method": {"name": "harmonic phonons by finite displacements in r²SCAN", "program": "The DFT code for the forces and phonopy 4.13 for the interpolation, with our own scripts for the force constants and sums", "known_error": "In our tests on crystals that r²SCAN makes metals without moments, the entropy at 298 K was typically 2% from the measured one and at worst 13% too low (13 crystals), the highest optical frequency at Γ, without any longitudinal shift, typically 4% and at worst 14% (14), and the zone's boundary wasn't tested."}, "notes": ["The force constants are from frozen waves at 9 distinct wavevectors, on a superlattice that is at least 17 Å across.", "The electrons are smeared by 0.15 eV, which weakens any anomaly that comes from the Fermi surface.", "The sums over the modes are given whether or not the crystal survives to each temperature, and leave out anharmonicity, thermal expansion and the electrons' part.", "The k-points can move a metal's low modes far: in our tests a denser mesh raised one by half in one metal, and made a large imaginary one real in another.", "An instability that the Fermi surface causes between the calculated wavevectors could be missed, as could a weak one to a uniform strain.", "The Debye temperature is that of a Debye spectrum with the same mean frequency, and can lie far from the usual one, which rests on the sound waves.", "The dispersion's lines are in the reciprocal axes of the conventional cell, and run from Γ up to the wave that doubles the primitive cell. A point with * is interpolated, which is least sure for the lowest branches, and can make a real mode imaginary.", "Wavevectors q are in the reciprocal axes of the conventional cell.", "The values leave out spin–orbit coupling."], "values": {"has_imaginary_modes": false, "highest_frequency_cm-1": 279, "optical_frequencies_at_gamma_cm-1": [46, 65, 70, 73, 75, 76, 79, 83, 94, 134, 136, 141, 148, 151, 158, 160, 167, 172, 176, 180, 191, 224, 228, 229, 229, 235, 238, 244, 251, 255, 257, 262, 276], "frequencies_at_zone_boundary_cm-1": {"q = (1/2, 0, 0)": [36, 36, 44, 44, 67, 67, 75, 75, 79, 79, 89, 89, 134, 134, 152, 152, 152, 152, 163, 163, 171, 171, 187, 187, 228, 228, 228, 228, 244, 244, 246, 246, 254, 254, 267, 267], "q = (0, 0, 1/2)": [39, 39, 53, 53, 67, 67, 72, 72, 72, 72, 88, 88, 136, 136, 147, 147, 148, 148, 165, 165, 175, 175, 176, 176, 227, 227, 231, 231, 239, 239, 244, 244, 257, 257, 269, 269], "q = (1/2, 0, 1/2)": [50, 50, 60, 60, 62, 62, 66, 66, 82, 82, 82, 82, 138, 138, 148, 148, 152, 152, 171, 171, 172, 172, 177, 177, 225, 225, 232, 232, 237, 237, 240, 240, 262, 262, 267, 267], "q = (0, 1/2, 0)": [50, 50, 68, 68, 68, 68, 76, 76, 86, 86, 89, 89, 130, 130, 146, 146, 151, 151, 168, 168, 177, 177, 178, 178, 218, 218, 225, 225, 242, 242, 247, 247, 271, 271, 279, 279], "q = (0, 1/2, 1/2)": [51, 51, 64, 64, 73, 73, 78, 78, 86, 86, 92, 92, 128, 128, 138, 138, 151, 151, 157, 157, 169, 169, 201, 201, 214, 214, 228, 228, 249, 249, 252, 252, 263, 263, 277, 277], "q = (1/2, 1/2, 0)": [59, 59, 59, 59, 75, 75, 75, 75, 88, 88, 88, 88, 136, 136, 136, 136, 156, 156, 156, 156, 179, 179, 179, 179, 223, 223, 223, 223, 242, 242, 242, 242, 276, 276, 276, 276], "q = (1/2, 1/2, 1/2)": [63, 63, 63, 63, 73, 73, 73, 73, 89, 89, 89, 89, 137, 137, 137, 137, 155, 155, 155, 155, 177, 177, 177, 177, 230, 230, 230, 230, 248, 248, 248, 248, 269, 269, 269, 269]}, "dispersion_cm-1": {"(ζ, 0, 0)": {"ζ = 0": [0, 0, 0, 46, 65, 70, 73, 75, 76, 79, 83, 94, 134, 136, 141, 148, 151, 158, 160, 167, 172, 176, 180, 191, 224, 228, 229, 229, 235, 238, 244, 251, 255, 257, 262, 276], "ζ = 1/4*": [20, 23, 42, 46, 59, 69, 74, 74, 75, 84, 86, 90, 135, 135, 142, 152, 153, 155, 163, 164, 168, 177, 179, 195, 222, 227, 228, 234, 237, 241, 244, 250, 254, 260, 260, 273], "ζ = 1/2": [36, 36, 44, 44, 67, 67, 75, 75, 79, 79, 89, 89, 134, 134, 152, 152, 152, 152, 163, 163, 171, 171, 187, 187, 228, 228, 228, 228, 244, 244, 246, 246, 254, 254, 267, 267]}, "(0, ζ, 0)": {"ζ = 0": [0, 0, 0, 46, 65, 70, 73, 75, 76, 79, 83, 94, 134, 136, 141, 148, 151, 158, 160, 167, 172, 176, 180, 191, 224, 228, 229, 229, 235, 238, 244, 251, 255, 257, 262, 276], "ζ = 1/4*": [35, 46, 47, 67, 68, 71, 75, 75, 76, 81, 82, 90, 133, 142, 145, 148, 151, 154, 164, 166, 166, 173, 177, 185, 217, 220, 231, 232, 243, 243, 245, 248, 259, 268, 270, 278], "ζ = 1/2": [50, 50, 68, 68, 68, 68, 76, 76, 86, 86, 89, 89, 130, 130, 146, 146, 151, 151, 168, 168, 177, 177, 178, 178, 218, 218, 225, 225, 242, 242, 247, 247, 271, 271, 279, 279]}, "(0, 0, ζ)": {"ζ = 0": [0, 0, 0, 46, 65, 70, 73, 75, 76, 79, 83, 94, 134, 136, 141, 148, 151, 158, 160, 167, 172, 176, 180, 191, 224, 228, 229, 229, 235, 238, 244, 251, 255, 257, 262, 276], "ζ = 1/4*": [21, 29, 38, 48, 66, 67, 68, 75, 78, 80, 82, 92, 136, 136, 143, 146, 149, 152, 167, 168, 170, 177, 180, 182, 227, 227, 229, 232, 234, 238, 243, 252, 253, 258, 265, 274], "ζ = 1/2": [39, 39, 53, 53, 67, 67, 72, 72, 72, 72, 88, 88, 136, 136, 147, 147, 148, 148, 165, 165, 175, 175, 176, 176, 227, 227, 231, 231, 239, 239, 244, 244, 257, 257, 269, 269]}}, "density_of_states": {"bin_width_cm-1": 20, "percent_of_modes": [0, 1, 7, 15, 9, 0, 7, 12, 10, 5, 2, 12, 10, 10]}, "mean_frequency_cm-1": 158, "mean_frequency_by_element_cm-1": {"Ca": 171, "Au": 78, "Al": 225}, "debye_temperature_of_the_mean_frequency_K": 303, "widest_gap_cm-1": 34, "branch_groups": [{"branches": 12, "range_cm-1": [0, 94], "kinetic_energy_percent": {"Au": 93}}, {"branches": 12, "range_cm-1": [128, 201], "kinetic_energy_percent": {"Ca": 78, "Al": 16}}, {"branches": 12, "range_cm-1": [213, 279], "kinetic_energy_percent": {"Al": 81, "Ca": 18}}], "zero_point_energy_meV_per_atom": 29.4, "vibrational_free_energy_meV_per_atom": {"50 K": 29, "100 K": 24, "200 K": 3, "298 K": -29, "600 K": -171, "1000 K": -418}, "vibrational_entropy_J_per_K_mol_atoms": {"50 K": 4.7, "100 K": 13.2, "200 K": 26.8, "298 K": 35.9, "600 K": 52.8, "1000 K": 65.4}, "isochoric_heat_capacity_J_per_K_mol_atoms": {"50 K": 8.3, "100 K": 16.3, "200 K": 22.0, "298 K": 23.6, "600 K": 24.6, "1000 K": 24.8}, "isochoric_specific_heat_at_298_K_J_per_g_K": 0.268, "mean_on_site_force_constant_N_per_m": {"Ca": 74, "Au": 82, "Al": 84}, "rms_displacement_along_one_axis_at_298_K_Å": {"Ca": 0.099, "Au": 0.095, "Al": 0.098}, "rms_displacement_along_one_axis_at_0_K_Å": {"Ca": 0.052, "Au": 0.035, "Al": 0.056}, "rms_displacement_by_axis_at_298_K_Å": {"Ca": {"a": 0.099, "b": 0.096, "c": 0.102}, "Au": {"a": 0.094, "b": 0.088, "c": 0.102}, "Al": {"a": 0.103, "b": 0.097, "c": 0.094}}}, "structure": {"cell": {"a": 7.286, "b": 4.511, "c": 7.758}, "sites": [["Ca", "4c", 0.0164, 0.25, 0.1808], ["Au", "4c", 0.2909, 0.25, 0.8839], ["Al", "4c", 0.1513, 0.25, 0.5662]], "relaxed_in": "r²SCAN", "starting_structure": "a calculated one from the Materials Project"}, "ground_state": {"method": "r²SCAN", "program": "dft", "energy_above_hull_meV_per_atom": 0, "magnetic_order": "none"}, "notes_on_the_results": {"notes": ["The zone's boundary is listed only where a wave doubles the cell. The softest mode there has 82% of its kinetic energy on Au and 10% on Ca, and moves the atoms mostly along c. Au moves furthest."]}, "run_times": {"this_property": ["r²SCAN single point, 69 runs: from 16 s (12 atoms, 432 k-points) to 3.9 min (48 atoms, 108 k-points) on 16 vCPUs (AMD EPYC), summing to 1.9 h.", "phonopy, phonon spectrum and thermal properties from given force constants (12 atoms): 2 s on 4 vCPUs (AMD EPYC).", "phonopy, phonon density of states from given force constants (12 atoms): 1 s on 4 vCPUs (AMD EPYC).", "phonopy, phonon dispersion from given force constants (12 atoms): 1 s on 4 vCPUs (AMD EPYC).", "Together these used 30 vCPU-hours."]}}